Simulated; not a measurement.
{"material": "amorphous SiO₂/largely crystalline HfO₂ with an oxide layer of 75% Ti and 25% Ga", "family": "dipole layers between amorphous silica and largely crystalline hafnia", "design": {"dopant": "Ga", "codopant": "Ti", "share": 75}, "added_cations_1e14_per_cm2": {"Ga": 1.81, "Ti": 5.44}, "method": "Learned potentials made this structure. NEP89 quenched the two films, and PET-MAD relaxed them, and then, with every mass set to 25 u, melted the middle of the stack at 5000 K, held it at 3200 K for 4.5 ps, cooled it to 1400 K in 9 ps and then to 100 K, and relaxed it. r²SCAN at 500 eV (PAW, Γ point, dipole correction) then relaxed it for up to 12 steps, towards 0.12 eV/Å. Atoms tagged 0 stayed where the potentials put them, and those tagged 2 moved as one body. The undoped stacks' and crystalline oxides' values were calculated beforehand in the DFT code, with the same PAW files. A threshold shift is the vacuum step of a blank, which is the same stack with a layer of HfO₂, less this stack's.", "check_against_measurements": "This method missed its check: for six elements, differences between mean shifts were 0.32 V off, where 0.25 was allowed and predicting no change gives 0.44. That supports a large change's direction, and not its size. The other quantities are unchecked. No measured shift was compared for Ga. Measured with Ti alone, in other stacks: about +0.25 V for 1 nm of its oxide (Maeng et al., Applied Physics Letters 96, 082905, 2010).", "limits": "There is no silicon channel, gate metal or fixed charge, and the layer was put at the interface by hand. The potentials have no explicit long-range electrostatics. PET-MAD's energies favour large dipoles more than r²SCAN's do, so it probably exaggerates differences between layers. The slab's free faces can set its gap. The melt's height is fixed by an assumed volume for each oxide, which the added thickness mostly repeats.", "note": "This is one small glass. Its step scatters from glass to glass by 0.6 to 1.2 V, depending on the layer, so only the mean of many is a prediction. A state's shares are as the DFT code divides it among the atoms, and another division would give other shares.", "zero_of_the_shifts": "The blank only adds HfO₂ to HfO₂, which should shift nothing, yet its vacuum step lies 0.26 ± 0.05 V from that of the stack with no layer, for an unknown cause. So the zero of these shifts is unsure by about that much, and those from the blank were mostly more negative than the measured ones.", "threshold_shift_of_all_cells_V": {"mean": 0.003, "standard_error": 0.065, "cells": 126, "mean_from_the_stack_with_no_layer": 0.259}, "r2SCAN": {"vacuum_step_hafnia_less_silica_eV": -0.401, "slab_gap_eV": 3.087, "highest_filled_state_shares": {"Si": 0.0, "O": 0.95, "Hf": 0.05, "Ti": 0.0, "Ga": 0.0}, "lowest_empty_state_shares": {"Si": 0.0, "O": 0.2, "Hf": 0.04, "Ti": 0.75, "Ga": 0.0}, "threshold_shift_V": -1.574, "largest_force_left_eV_per_angstrom": 0.1, "dopants": {"Ga": {"effective_coordination_number": 3.9, "oxygen_bond_angstrom": 1.863, "share_of_its_oxygens_on_Si": 0.0, "share_of_its_oxygens_on_Hf": 0.62}, "Ti": {"effective_coordination_number": 4.24, "oxygen_bond_angstrom": 1.86, "share_of_its_oxygens_on_Si": 0.24, "share_of_its_oxygens_on_Hf": 0.64}}, "Si_O_Si_bridges": 45, "oxygens_on_one_Si": 6, "O_O_bonds": 0}, "structure_from_the_learned_potentials": {"cell_angstrom": [10.5, 10.5, 29.0], "elements": "Si Si O O O Si O Si Si O O Si O O Si O O O O O O Si O O Si Si Si Si O O O Si O O O O Si O Si O O O O O Si O O O Si O O Si O Si O O Si O O O Si O Si O O O O O Si O Si O O O O Hf O Hf O Hf O O Hf O Hf Hf O O Hf O O O Hf O Hf O Hf O O O Hf O Hf O Hf Hf O Hf O O O O O O O O O O O O Hf O O O O Hf Hf O O Hf O O O Hf Hf Hf O Hf O O Hf O O O O O O Ti O Ga Ti O O O O O O O Ga Ti Ti O Ti O Ti O O", "tags": "01101100010001111011011010111101100111011111110010010011101000001100010021211111222212222112121221111122111221211121212122121212122221222111221111111111111111111111111", "positions_angstrom": [[5.265, 9.789, 6.315], [7.592, 5.742, 9.379], [1.615, 6.589, 13.353], [4.364, 3.748, 6.719], [8.535, 4.986, 10.467], [1.07, 5.188, 12.69], [2.082, 4.79, 7.37], [4.171, 7.804, 8.328], [0.012, 1.104, 7.042], [4.662, 10.205, 11.394], [4.382, 6.175, 8.047], [0.307, 8.926, 6.05], [2.952, 1.602, 7.525], [0.23, 1.332, 13.219], [9.536, 9.02, 11.192], [7.428, 3.633, 13.509], [7.671, 6.324, 12.787], [5.263, 8.869, 7.692], [9.981, 2.82, 11.084], [9.902, 0.088, 11.104], [6.665, 4.502, 8.84], [4.373, 8.613, 11.394], [1.808, 2.938, 9.257], [0.81, 10.486, 6.153], [1.379, 0.38, 13.821], [8.231, 9.89, 6.287], [1.53, 8.086, 12.765], [7.103, 7.448, 11.823], [2.349, 4.256, 12.39], [2.625, 0.49, 12.834], [0.596, 0.721, 8.54], [6.927, 2.395, 12.589], [1.116, 9.208, 13.895], [3.448, 6.298, 5.679], [4.139, 8.991, 5.389], [8.117, 8.726, 11.922], [3.456, 0.783, 11.487], [6.553, 2.815, 11.04], [2.056, 1.378, 8.858], [2.995, 8.363, 12.186], [9.393, 8.299, 9.794], [9.341, 10.212, 15.22], [6.864, 6.888, 10.304], [4.706, 4.176, 13.303], [9.995, 4.326, 10.415], [3.862, 2.301, 11.571], [1.498, 8.148, 5.259], [10.365, 4.466, 8.846], [9.7, 1.46, 11.955], [6.758, 9.815, 5.628], [2.825, 8.132, 7.47], [5.75, 3.508, 9.798], [8.307, 6.558, 8.139], [2.994, 7.885, 5.862], [4.168, 8.014, 9.919], [2.643, 0.543, 10.098], [3.861, 3.872, 11.956], [8.932, 0.849, 6.678], [0.316, 8.214, 11.755], [9.318, 9.075, 5.361], [3.603, 5.219, 6.94], [0.397, 2.699, 6.931], [4.455, 2.186, 7.326], [5.073, 0.924, 6.489], [4.569, 4.412, 10.559], [0.467, 5.35, 11.198], [5.297, 2.321, 8.725], [10.45, 8.149, 7.468], [1.056, 3.74, 8.04], [5.584, 7.955, 12.294], [9.045, 8.014, 8.298], [8.076, 9.159, 7.72], [2.173, 5.692, 23.681], [8.42, 5.924, 15.373], [9.168, 5.692, 23.678], [9.21, 2.614, 17.598], [0.843, 9.812, 17.986], [3.958, 5.521, 19.437], [6.871, 9.575, 17.926], [0.332, 9.196, 16.087], [9.162, 2.883, 23.737], [2.167, 0.442, 23.687], [0.419, 1.734, 23.315], [0.423, 0.48, 21.732], [7.513, 0.437, 19.387], [9.175, 9.571, 22.218], [9.173, 0.444, 23.689], [0.419, 3.207, 21.929], [3.92, 6.982, 23.314], [9.212, 6.08, 18.139], [5.653, 4.444, 20.038], [5.67, 8.132, 23.741], [7.422, 5.469, 19.435], [5.666, 0.442, 23.674], [0.344, 5.457, 19.574], [7.428, 0.475, 21.731], [2.171, 4.32, 22.21], [9.15, 4.573, 20.166], [2.176, 4.77, 20.091], [2.25, 9.753, 20.085], [2.22, 3.091, 17.064], [5.699, 9.786, 20.145], [9.166, 4.318, 22.212], [7.406, 5.728, 21.731], [10.107, 5.403, 16.374], [2.281, 8.328, 18.582], [8.061, 1.029, 17.298], [5.663, 4.322, 22.214], [2.173, 2.884, 23.738], [7.527, 7.495, 19.5], [2.17, 8.134, 23.74], [9.142, 8.638, 17.114], [3.394, 1.364, 17.539], [7.462, 3.786, 18.18], [7.425, 8.453, 21.929], [9.2, 1.694, 19.54], [5.666, 5.69, 23.692], [9.142, 9.656, 19.921], [3.908, 0.473, 21.726], [9.455, 3.575, 15.919], [5.671, 9.564, 22.21], [5.663, 2.882, 23.738], [0.522, 7.458, 19.287], [3.921, 8.449, 21.921], [5.698, 6.228, 18.299], [3.915, 1.733, 23.307], [3.85, 0.654, 19.537], [3.917, 3.196, 21.913], [5.714, 1.676, 19.079], [7.42, 6.982, 23.316], [0.423, 8.453, 21.919], [0.425, 5.73, 21.726], [7.413, 3.202, 21.919], [0.568, 0.73, 19.495], [0.423, 6.986, 23.309], [2.172, 9.57, 22.212], [3.925, 5.726, 21.73], [5.692, 8.213, 18.793], [2.405, 8.643, 16.45], [3.874, 3.919, 18.033], [7.416, 1.736, 23.31], [9.175, 8.132, 23.741], [0.547, 4.287, 17.948], [1.611, 0.486, 15.43], [4.071, 6.984, 15.105], [2.685, 6.41, 17.778], [10.314, 4.769, 13.617], [5.684, 3.214, 18.026], [8.184, 1.39, 12.461], [9.222, 8.049, 18.867], [4.88, 2.888, 14.636], [2.23, 1.78, 19.802], [5.746, 1.705, 13.482], [4.038, 9.555, 18.07], [4.416, 10.047, 15.134], [3.899, 7.533, 19.629], [0.607, 1.853, 17.668], [3.245, 2.613, 15.282], [5.155, 8.372, 14.825], [3.262, 10.387, 16.395], [2.473, 6.57, 15.946], [6.834, 8.743, 15.241], [8.462, 5.078, 13.853], [5.773, 3.002, 16.244], [7.915, 9.792, 16.26], [1.814, 4.848, 15.839], [0.59, 7.153, 15.845]]}, "structure_after_r2SCAN": {"cell_angstrom": [10.5, 10.5, 29.0], "elements": "Si Si O O O Si O Si Si O O Si O O Si O O O O O O Si O O Si Si Si Si O O O Si O O O O Si O Si O O O O O Si O O O Si O O Si O Si O O Si O O O Si O Si O O O O O Si O Si O O O O Hf O Hf O Hf O O Hf O Hf Hf O O Hf O O O Hf O Hf O Hf O O O Hf O Hf O Hf Hf O Hf O O O O O O O O O O O O Hf O O O O Hf Hf O O Hf O O O Hf Hf Hf O Hf O O Hf O O O O O O Ti O Ga Ti O O O O O O O Ga Ti Ti O Ti O Ti O O", "tags": "01101100010001111011011010111101100111011111110010010011101000001100010021211111222212222112121221111122111221211121212122121212122221222111221111111111111111111111111", "positions_angstrom": [[5.265, 9.789, 6.315], [7.596, 5.736, 9.385], [1.766, 6.581, 13.234], [4.364, 3.748, 6.719], [8.557, 4.998, 10.475], [1.158, 5.174, 12.666], [2.082, 4.79, 7.37], [4.171, 7.804, 8.328], [0.012, 1.104, 7.042], [4.73, 10.223, 11.317], [4.382, 6.175, 8.047], [0.307, 8.926, 6.05], [2.952, 1.602, 7.525], [0.338, 1.324, 13.193], [9.532, 9.03, 11.185], [7.495, 3.653, 13.454], [7.682, 6.428, 12.842], [5.263, 8.869, 7.692], [10.034, 2.822, 11.081], [9.962, 0.08, 11.089], [6.665, 4.502, 8.84], [4.392, 8.647, 11.36], [1.81, 2.938, 9.253], [0.81, 10.486, 6.153], [1.497, 0.381, 13.806], [8.231, 9.89, 6.287], [1.557, 8.083, 12.705], [7.106, 7.485, 11.817], [2.399, 4.199, 12.359], [2.732, 0.534, 12.812], [0.596, 0.721, 8.54], [7.018, 2.401, 12.539], [1.254, 9.206, 13.847], [3.448, 6.298, 5.679], [4.139, 8.991, 5.389], [8.07, 8.797, 11.849], [3.523, 0.798, 11.447], [6.628, 2.807, 10.994], [2.056, 1.378, 8.858], [2.962, 8.449, 12.042], [9.426, 8.29, 9.789], [9.593, 10.128, 15.133], [6.867, 6.878, 10.319], [4.8, 4.184, 13.241], [10.015, 4.324, 10.418], [3.957, 2.308, 11.485], [1.498, 8.148, 5.259], [10.365, 4.466, 8.846], [9.79, 1.451, 11.951], [6.758, 9.815, 5.628], [2.825, 8.132, 7.47], [5.77, 3.499, 9.792], [8.307, 6.558, 8.139], [2.994, 7.885, 5.862], [4.218, 7.996, 9.908], [2.656, 0.546, 10.089], [3.924, 3.863, 11.932], [8.932, 0.849, 6.678], [0.233, 8.164, 11.832], [9.318, 9.075, 5.361], [3.603, 5.219, 6.94], [0.397, 2.699, 6.931], [4.455, 2.186, 7.326], [5.073, 0.924, 6.489], [4.612, 4.432, 10.536], [0.5, 5.332, 11.197], [5.297, 2.321, 8.725], [10.45, 8.149, 7.468], [1.056, 3.74, 8.04], [5.577, 7.98, 12.307], [9.045, 8.014, 8.298], [8.076, 9.159, 7.72], [2.492, 5.548, 23.564], [8.556, 5.765, 15.389], [9.488, 5.548, 23.561], [9.466, 2.492, 17.569], [1.132, 9.706, 17.89], [4.264, 5.398, 19.346], [7.126, 9.456, 17.795], [0.565, 9.096, 16.019], [9.481, 2.739, 23.62], [2.487, 0.298, 23.57], [0.739, 1.59, 23.198], [0.743, 0.336, 21.615], [7.801, 0.28, 19.296], [9.495, 9.427, 22.101], [9.493, 0.3, 23.572], [0.738, 3.063, 21.812], [4.24, 6.838, 23.196], [9.51, 5.954, 18.027], [5.957, 4.303, 19.925], [5.99, 7.988, 23.624], [7.726, 5.345, 19.339], [5.986, 0.298, 23.557], [0.65, 5.345, 19.463], [7.748, 0.331, 21.614], [2.491, 4.176, 22.093], [9.467, 4.425, 20.033], [2.479, 4.646, 19.971], [2.557, 9.618, 19.97], [2.491, 2.985, 17.001], [6.008, 9.628, 20.022], [9.486, 4.174, 22.095], [7.726, 5.584, 21.614], [10.395, 5.241, 16.225], [2.577, 8.212, 18.463], [8.341, 0.909, 17.228], [5.983, 4.178, 22.097], [2.492, 2.74, 23.621], [7.806, 7.369, 19.369], [2.49, 7.99, 23.622], [9.381, 8.531, 17.004], [3.656, 1.246, 17.435], [7.736, 3.666, 18.09], [7.745, 8.309, 21.812], [9.472, 1.542, 19.484], [5.985, 5.546, 23.575], [9.439, 9.501, 19.798], [4.228, 0.329, 21.609], [9.742, 3.409, 15.874], [5.991, 9.42, 22.093], [5.983, 2.738, 23.621], [0.823, 7.34, 19.163], [4.241, 8.305, 21.804], [5.989, 6.081, 18.199], [4.235, 1.589, 23.19], [4.145, 0.522, 19.427], [4.237, 3.052, 21.796], [6.002, 1.538, 18.978], [7.739, 6.838, 23.198], [0.743, 8.309, 21.802], [0.745, 5.586, 21.609], [7.733, 3.058, 21.802], [0.862, 0.605, 19.417], [0.743, 6.842, 23.192], [2.492, 9.426, 22.095], [4.244, 5.582, 21.612], [5.968, 8.08, 18.656], [2.654, 8.552, 16.322], [4.152, 3.805, 17.944], [7.736, 1.592, 23.192], [9.495, 7.988, 23.624], [0.887, 4.225, 17.812], [1.816, 0.449, 15.391], [4.312, 6.91, 14.963], [2.996, 6.313, 17.635], [10.424, 4.835, 13.661], [5.962, 3.09, 17.946], [8.276, 1.4, 12.453], [9.507, 7.9, 18.738], [5.08, 2.895, 14.581], [2.541, 1.647, 19.716], [5.838, 1.685, 13.399], [4.32, 9.435, 17.93], [4.602, 9.953, 14.958], [4.186, 7.408, 19.507], [0.88, 1.771, 17.646], [3.468, 2.544, 15.198], [5.382, 8.308, 14.632], [3.505, 10.285, 16.276], [2.731, 6.478, 15.826], [7.056, 8.711, 15.081], [8.531, 5.119, 13.802], [6.03, 2.912, 16.159], [8.152, 9.706, 16.149], [2.064, 4.759, 15.687], [0.83, 7.053, 15.754]]}, "run_times": ["melt and quench of 2 cells with the learned potential PET-MAD, 64 runs (167 atoms): 2,525 to 5,817 s each on 4 vCPUs (AMD EPYC, Intel Xeon).", "r²SCAN relaxation, 128 runs (167 atoms): 104 to 1,191 s each on 16 vCPUs (AMD EPYC, Intel Xeon).", "HSE06 single point, 4 runs (167 atoms): 773 to 1,158 s each on 16 vCPUs (Intel Xeon)."]}